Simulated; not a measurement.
{"formula": "C16H16N4O4", "space_group": "P-1", "property": "band gap", "method": {"name": "HSE06, without phonons or spin–orbit coupling, but for the values that name the coupling", "program": "dft", "known_error": ""}, "notes": ["Coordinates of k are in the reciprocal axes of the conventional cell."], "structure": {"cell": {"a": 5.313, "b": 7.947, "c": 8.822, "alpha": 71.56, "beta": 79.37, "gamma": 72.93}, "sites": [["C", "2i", 0.0465, 0.311, 0.0316], ["C", "2i", 0.0499, 0.8111, 0.5315], ["C", "2i", 0.1295, 0.0734, 0.578], ["C", "2i", 0.1353, 0.5721, 0.0758], ["C", "2i", 0.1781, 0.8837, 0.6089], ["C", "2i", 0.1799, 0.3831, 0.1065], ["C", "2i", 0.273, 0.1511, 0.6562], ["C", "2i", 0.2827, 0.6487, 0.1563], ["H", "2i", 0.0832, 0.1639, 0.055], ["H", "2i", 0.0933, 0.6637, 0.555], ["H", "2i", 0.3197, 0.7905, 0.691], ["H", "2i", 0.3026, 0.9495, 0.8719], ["H", "2i", 0.3212, 0.2927, 0.1896], ["H", "2i", 0.2922, 0.3785, 0.4662], ["H", "2i", 0.4177, 0.3667, 0.6407], ["H", "2i", 0.4908, 0.108, 0.8373], ["O", "2i", 0.2853, 0.815, 0.0971], ["O", "2i", 0.3956, 0.5425, 0.2786], ["N", "2i", 0.3094, 0.3166, 0.5858], ["N", "2i", 0.3716, 0.0552, 0.7932]], "relaxed_in": "r²SCAN+rVV10", "starting_structure": "a measured one from the Crystallography Open Database"}, "values": {"band_gap_eV": 3.61, "gap_type": "indirect, but nearly direct", "valence_top_at": "zone-boundary point k = (0.5, 0, 0)", "conduction_bottom_at": "zone-boundary point k = (0.5, 0.5, 0.5)", "least_direct_gap_eV": 3.64, "least_direct_gap_at": "zone-boundary point k = (0.5, 0.5, 0.5)", "band_gap_with_spin_orbit_eV": 3.6}, "ground_state": {"method": "r²SCAN+rVV10", "program": "dft", "energy_above_hull_meV_per_atom": 134, "band_gap_eV": 2.85, "magnetic_order": "none"}, "notes_on_the_results": {"notes": ["The gap with spin–orbit coupling is HSE06's, less the 0.01 eV that the coupling takes from the gap in r²SCAN on this structure.", "The remaining notes are on the crystal's structure and ground state.", "Its volume ends 7% smaller than in the measured structure from which it began. The calculation leaves out thermal and zero-point expansion."]}, "run_times": {"this_property": ["HSE06 single point (40 atoms, 32 k-points): 13 s on 16 vCPUs (AMD EPYC).", "r²SCAN single point, 2 runs (40 atoms): 5 s (36 k-points) and 12 s (120 k-points) on 16 vCPUs (AMD EPYC).", "r²SCAN single point with band energies, 2 runs (40 atoms, 36 k-points): 6 s (bands at 24 k-points) and 15 s (bands at 129 k-points) on 16 vCPUs (AMD EPYC).", "r²SCAN+SOC single point with band energies (40 atoms, 36 k-points, with a search for the band edges over many further k-points): 10 s on 16 vCPUs (AMD EPYC).", "Together these used 16 vCPU-minutes.", "Of these, the runs added for a study of the band edges with spin–orbit coupling (methods run: r²SCAN, r²SCAN+SOC) used 13 vCPU-minutes.", "A calculation may also rest on runs that weren't added for it."]}}